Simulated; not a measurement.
{"subject": "Diffusion of one Ag adatom on Pt(100)", "series": ["Adatoms on Pt(100), in which the adatom changes", "Ag adatoms on metals' fcc (100) faces, in which the substrate's metal changes"], "substrate": "The cell has Pt₈₀ and one adatom, in 11.10 × 11.10 Å at 90°, and is 23.4 Å high. It was cut from the fcc crystal (a = 3.926 Å in r²SCAN+rVV10), with close-packed rows along x, and its lowest 32 atoms are held. The clean slab was relaxed in each semilocal method, also from one random shake, which found nothing lower by over 0.02 eV. No other reconstruction was tried, whatever the real face does.", "method": {"r²SCAN+rVV10": "Plane-wave PAW in the DFT code, with a cutoff of 570 eV (the middle of a smooth one), 3 × 3 k-points centred on Γ, Gaussian smearing of 0.15 eV extrapolated to zero, and a dipole correction. Sites and saddles were run without spin, unless a test of each found a lower magnetic state. Each site and saddle is converged to 0.03 eV/Å on DFT's own forces, and each saddle's DFT curvature along its path is negative or nearly zero, unless a doubt says otherwise. Forces had an SCF tolerance of 1e-6 eV an atom, which is looser than the default. Each energy had the default, and the program's search for lower electronic states.", "PBEsol": "Converged in the same way at its own lattice constant (-0.2%), with a cutoff of 420 eV. Its points began at r²SCAN+rVV10's, and it had no search of its own for other sites or paths.", "RPBE": "Converged in the same way at its own lattice constant (+1.7%), with a cutoff of 420 eV. Its points began at r²SCAN+rVV10's, and it had no search of its own for other sites or paths.", "search": "The learned potential PET-MAD-S v1.6.0, corrected to this case's 16 r²SCAN+rVV10 points, proposed the structures. From 5 unlike places it found 1 site and traced 1 path between sites, and 2 exchanges with one surface atom, of which DFT followed the lowest if it came within about 0.6 eV of the hops. Every energy here is DFT's, but which sites a saddle joins, and the stability of each point in other directions, rest on that corrected potential.", "left_out": "The energies have no zero-point or thermal part, and no spin–orbit coupling. The cell is neutral, and the surface has no defects but those named."}, "known_errors": ["Against 87 measured barriers on flat faces, mostly of metals, r²SCAN+rVV10's median error is 26% (0.08 eV), more often too high than too low, which misses our mark of 20%. Between cases that share an adatom or a substrate and differ by over 0.1 eV, it has the right order in 169 of 186 pairs, with a mean error of 47% of the mean difference. The measurements have errors too, and those of different laboratories sometimes differ severalfold. On the 67 that all three have, the median errors are 25% in r²SCAN+rVV10, 26% in PBEsol and 19% in RPBE.", "Against 26 measured adsorption energies of metal atoms, nearly all on metals, r²SCAN+rVV10's median error is 26% (0.53 eV; always guessing the measured median gives 15%), and it binds too strongly in 21. That misses our mark of 10%.", "A harder search from other starts, begun on another potential, was made for 24 random cases of this sort. It changed none of 31 barriers by over 0.03 eV, and 2 more had a value in only one of the searches. Rearranged structures are only met by chance, and it met one over 0.1 eV below the usual search's lowest in 1 of those cases. In one its lowest site was 1.6 eV (20%) higher.", "In 15 random cases on flat metals, two more layers with a finer k-mesh and more vacuum changed barriers by a mean of 0.01 eV (2% of their mean size) and at most 0.03 eV, and adsorption energies by a mean of 0.04 eV (1% or less of their mean size) and at most 0.14 eV. In 1 case the larger cell gave no barrier. In one more the two cells' lowest sites were unlike structures, 2.8 eV apart.", "In 11 random cases on flat metals, a wider cell changed barriers by a mean of 0.01 eV (3% of their mean size) and at most 0.07 eV, and adsorption energies by a mean of 0.04 eV (1% of their mean size) and at most 0.11 eV. In one more the two cells' lowest sites were unlike structures, 1.1 eV apart."], "meanings": "An adsorption energy is from the clean slab and the free atom, and is negative where the atom binds. A barrier for hopping is the highest saddle on the lowest route that was found from the adatom's lowest site to a copy of it, less that site's energy. A structure counts as rearranged, and not as a site, if an atom of the slab has left its place, or if the adatom lies over 2 Å below where it would touch the slab from above (by covalent radii). In an exchange the adatom takes a surface atom's place, and that atom becomes the adatom. Its barrier also counts from the lowest site.", "energies_eV": {"barrier for hopping, in the easiest direction": {"r²SCAN+rVV10": 0.556, "PBEsol": 0.597, "RPBE": 0.419}, "barrier for exchange with a surface atom": {"r²SCAN+rVV10": 0.9, "PBEsol": 1.011, "RPBE": 0.786}, "adsorption energy": {"r²SCAN+rVV10": -3.541, "PBEsol": -3.411, "RPBE": -2.466}}, "agreement_between_methods": ["The barrier for hopping spans 0.178 eV among these 3 methods, or 34% of their mean size.", "The adsorption energy spans 1.075 eV among these 3 methods, or 34% of their mean size.", "Of the easiest hop and exchange, the easiest hop is lower in r²SCAN+rVV10, PBEsol and RPBE.", "They agree on the sign of each energy that more than one of them gives."], "rates_per_second": {"about": "At 25, 100, 250 and 400 °C, for crossing one copy of that saddle from the site that its barrier counts from, by transition-state theory with no tunnelling or recrossing. Every method takes r²SCAN+rVV10's prefactors, which treat the adatom alone, on a held slab, as a quantum harmonic oscillator. The prefactors haven't been checked against measurements, and an error of 0.1 eV in a barrier changes a rate 49-fold at 25 °C and 5.6-fold at 400 °C.", "hopping, in the easiest direction": {"prefactor": "2.5e12, 2.5e12, 2.5e12, 2.5e12 (from vibrations of 2.7, 2.7 and 3.9 THz at the site, and 2.7 and 4.3 THz across the saddle)", "r²SCAN+rVV10": "9.8e2, 7.6e4, 1.1e7, 1.7e8", "PBEsol": "2.0e2, 2.1e4, 4.4e6, 8.3e7", "RPBE": "2.0e5, 5.4e6, 2.3e8, 1.8e9", "fastest_over_slowest": "1.0e3, 2.5e2, 52, 22"}, "exchange with a surface atom": {"prefactor": "2.5e12, 2.5e12, 2.5e12, 2.5e12 (assumed to be that for hopping in the easiest direction, so these rates may be tenfold off or more)", "r²SCAN+rVV10": "1.5e-3, 1.7e0, 5.2e3, 4.5e5", "PBEsol": "2.0e-5, 5.4e-2, 4.5e2, 6.6e4", "RPBE": "1.3e-1, 6.0e1, 6.6e4, 3.2e6", "fastest_over_slowest": "6.4e3, 1.1e3, 1.5e2, 48"}}, "routes_in_r²SCAN+rVV10": {"barrier for hopping, in the easiest direction": "Routes of this height span the whole plane. On the corrected potential one of them has 1 move, of 2.8 Å, and advances by (2.8, 0.0) Å.", "barrier for exchange with a surface atom": "On the corrected potential the Pt atom that is pushed out ends 4.1 Å from where the adatom was."}, "sites_and_saddles_in_r²SCAN+rVV10": {"lowest site": {"place": "a fourfold hollow", "nearest_neighbours_A": "4 Pt at 2.73", "height_over_the_clean_slab's_outermost_atom_A": 1.85, "most_displaced_atom_of_the_slab": "Pt, by 0.07 Å", "adatom's_Bader_charge_e": 0.28, "adatom's_Hirshfeld_moment_muB": 0.0, "change_in_the_work_function_eV": -0.44, "atoms_around_the_adatom_A": "Ag 0.00 0.00 0.00; Pt -1.44 -1.43 -1.83; Pt 1.44 -1.43 -1.83; Pt 1.44 1.44 -1.83; Pt -1.44 1.44 -1.83; Pt 0.00 0.00 -3.73"}, "saddle of the hop": {"energy_over_the_lowest_site_eV": 0.556, "place": "a bridge", "nearest_neighbours_A": "2 Pt at 2.62", "height_over_the_clean_slab's_outermost_atom_A": 2.17, "most_displaced_atom_of_the_slab": "Pt, by 0.08 Å", "adatom's_Bader_charge_e": 0.31, "adatom's_Hirshfeld_moment_muB": 0.0, "change_in_the_work_function_eV": -0.62, "adatom's_rough_share_of_the_motion_along_the_path": 0.97, "atoms_around_the_adatom_A": "Ag 0.00 0.00 0.00; Pt -1.47 0.00 -2.17; Pt 1.47 0.00 -2.17; Pt -1.39 2.77 -2.15; Pt 1.39 -2.77 -2.15; Pt -1.39 -2.77 -2.15; Pt 1.39 2.77 -2.15"}, "saddle of the exchange": {"energy_over_the_lowest_site_eV": 0.9, "nearest_neighbours_A": "1 Pt at 2.62, 2 Pt at 2.64, 1 Pt at 2.91", "height_over_the_clean_slab's_outermost_atom_A": 1.44, "most_displaced_atom_of_the_slab": "Pt, by 1.64 Å, with its neighbours 2 Pt at 2.50, 1 Ag at 2.62, 1 Pt at 2.80, 1 Pt at 2.92 Å", "adatom's_Bader_charge_e": 0.24, "adatom's_Hirshfeld_moment_muB": 0.0, "change_in_the_work_function_eV": -0.21, "adatom's_rough_share_of_the_motion_along_the_path": 0.24, "atoms_around_the_adatom_A": "Ag 0.00 0.00 0.00; Pt -1.83 -1.83 -0.40; Pt 1.97 -1.02 -1.43; Pt -1.02 1.97 -1.43; Pt 1.81 1.81 -1.39; Pt 0.38 0.38 -3.22; Pt 0.41 -2.30 -3.25; Pt -2.30 0.41 -3.25"}, "end of the exchange": {"nearest_neighbours_A": "1 Pt at 2.71, 2 Pt at 2.80, 1 Pt at 2.84, 2 Pt at 2.92, 2 Pt at 2.99, 1 Pt at 3.08", "height_over_the_clean_slab's_outermost_atom_A": 0.38, "most_displaced_atom_of_the_slab": "Pt, by 2.75 Å, with its neighbours 1 Pt at 2.54, 2 Pt at 2.59, 1 Ag at 2.71 Å", "place": "in the place of the atom that it pushed out", "adatom's_Bader_charge_e": 0.3, "adatom's_Hirshfeld_moment_muB": 0.0, "change_in_the_work_function_eV": -0.28, "atoms_around_the_adatom_A": "Ag 0.00 0.00 0.00; Pt -1.68 -1.68 1.29; Pt -0.12 2.78 -0.38; Pt 2.78 -0.12 -0.38; Pt 1.24 1.24 -2.24; Pt 1.22 -1.48 -2.21; Pt -1.48 1.22 -2.21; Pt -2.98 -0.11 -0.32; Pt -0.11 -2.98 -0.32; Pt -1.51 -1.51 -2.22; Pt 2.66 2.66 -0.39; Pt 2.65 -2.90 -0.37; Pt -2.90 2.65 -0.37"}}, "clean_surface": {"work_function_eV": {"r²SCAN+rVV10": 5.83, "PBEsol": 5.8, "RPBE": 5.51}, "top_layer's_d_band_centre_from_the_Fermi_level_eV": {"r²SCAN+rVV10": {"Pt": -2.22}}}, "free_atom": {"moment_muB": {"r²SCAN+rVV10": 1.0, "PBEsol": 1.0, "RPBE": 1.0}}, "run_times": ["r²SCAN+rVV10 relaxation of a bulk metal in the DFT code (1 atoms): 10 s on 8 vCPUs (AMD EPYC).", "r²SCAN+rVV10 relaxation of a clean slab (80 atoms): 942 s on 16 vCPUs (AMD EPYC).", "search for sites and paths on the learned potential PET-MAD-S v1.6.0 (81 atoms): 102 s on 8 vCPUs (Intel Xeon).", "r²SCAN+rVV10 single points that steer the search in the DFT code, 2 runs (81 atoms): 20 to 21 s each on one H100.", "search for sites and paths on the learned potential PET-MAD-S v1.6.0, corrected to the DFT points so far, 2 runs (81 atoms): 249 to 282 s each on 8 vCPUs (AMD EPYC, Intel Xeon).", "r²SCAN+rVV10 points that settle a minimum, and its search for lower states, in the DFT code, 2 runs (81 atoms): 59 to 60 s each on one H100.", "r²SCAN+rVV10 points that settle a saddle, and its search for lower states, in the DFT code, 2 runs (81 atoms): 63 to 64 s each on one H100.", "r²SCAN+rVV10 single point of a clean slab, with the search for lower states, in the DFT code (80 atoms): 872 s on 16 vCPUs (AMD EPYC).", "r²SCAN+rVV10 states of a free atom in the DFT code (1 atoms): 38 s on 8 vCPUs (AMD EPYC).", "r²SCAN+rVV10 single points for the adatom's vibrations in the DFT code, 2 runs (81 atoms): 28 to 39 s each on one H100.", "PBEsol relaxation of a bulk metal in the DFT code (1 atoms): 7 s on 8 vCPUs (AMD EPYC).", "PBEsol relaxation of a clean slab, 2 runs (80 atoms): 21 to 359 s each on 16 vCPUs (AMD EPYC).", "PBEsol single point of a clean slab, with the search for lower states, in the DFT code (80 atoms): 288 s on 16 vCPUs (AMD EPYC).", "PBEsol states of a free atom in the DFT code (1 atoms): 9 s on 8 vCPUs (AMD EPYC).", "PBEsol points that settle a minimum, and its search for lower states, in the DFT code (81 atoms): 30 s on one H100.", "PBEsol points that settle a saddle, and its search for lower states, in the DFT code, 2 runs (81 atoms): 41 to 52 s each on one H100.", "RPBE relaxation of a bulk metal in the DFT code (1 atoms): 8 s on 8 vCPUs (AMD EPYC).", "RPBE relaxation of a clean slab, 2 runs (80 atoms): 20 to 306 s each on 16 vCPUs (AMD EPYC).", "RPBE single point of a clean slab, with the search for lower states, in the DFT code (80 atoms): 298 s on 16 vCPUs (AMD EPYC).", "RPBE states of a free atom in the DFT code (1 atoms): 10 s on 8 vCPUs (AMD EPYC).", "RPBE points that settle a minimum, and its search for lower states, in the DFT code (81 atoms): 32 s on one H100.", "RPBE points that settle a saddle, and its search for lower states, in the DFT code, 2 runs (81 atoms): 53 to 58 s each on one H100."]}